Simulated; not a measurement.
{"formula": "RbBaPS4", "space_group": "Pnma", "property": "orbital make-up of the electronic states", "method": {"name": "r²SCAN+rVV10, with Löwdin's projections of the states", "program": "our DFT code", "known_error": "In our tests on 61 crystals, our DFT code and VASP agreed within 0.05 eV on a centre and 1 point on a share nine times in ten, but another choice of orbitals often changes a share by 10 to 60% of itself, and typically moves a centre by 0.1 eV, or by 0.3 for an early metal's d and 0.7 for a metal's p."}, "notes": ["Our DFT code projects the states on free atoms' orbitals, made orthogonal by Löwdin's method, and our own script averages over energy, so counts and shares are approximate.", "A shell's centre is the mean energy of the middle 80% of its filled states, over all its element's atoms, and its marks are the means around their 10% and 90% points. Its count includes its share of the bonds, so a formally empty shell has one too.", "Energies are from the valence-band top, and states are counted down to −17 eV. A shell may have gaps between its marks, so its centre is a mean and needn't be a level. Weight in a distant band can pull a mark far out, and the centre too.", "The shares of the highest filled and the lowest empty state are means over any states that are degenerate with them. Those within 0.3 eV can differ, since a flatter band nearby can outweigh that state.", "The empty d shell of Ba is projected on for the shares, and not for the counts.", "The d shell of Ba is wide enough to take in part of the neighbours' states, so its weight in the filled states can be too high.", "These states are calculated without spin–orbit coupling, which would split Ba 5p and Rb 4p.", "The remaining notes are on the crystal's structure and ground state.", "The gap in r²SCAN+rVV10 is typically 20 to 30% too narrow, by our tests."], "caution": "Some of these results are doubtful; see the notes after them.", "structure": {"cell": {"a": 11.433, "b": 6.711, "c": 10.051}, "sites": [["Rb", "4c", 0.0853, 0.25, 0.1558], ["Ba", "4c", 0.1496, 0.25, 0.6041], ["P", "4c", 0.3153, 0.25, 0.892], ["S", "4c", 0.4095, 0.25, 0.0658], ["S", "4c", 0.4202, 0.25, 0.7266], ["S", "8d", 0.213, 0.0018, 0.8831]], "relaxed_in": "r²SCAN+rVV10", "starting_structure": "a calculated one from the Materials Project"}, "values": {"filled_shells": {"Rb 4p": {"electrons_per_atom": 6.0, "centre_eV": -10.38, "lower_mark_eV": -10.4, "upper_mark_eV": -10.3}, "Ba 5p": {"electrons_per_atom": 6.0, "centre_eV": -11.96, "lower_mark_eV": -12.9, "upper_mark_eV": -11.5}, "P 3p": {"electrons_per_atom": 2.8, "centre_eV": null, "lower_mark_eV": null, "upper_mark_eV": -4.5}, "S 3p": {"electrons_per_atom": 4.9, "centre_eV": -2.09, "lower_mark_eV": -5.5, "upper_mark_eV": -0.6}}, "shares_within_0.3_eV_of_the_valence_band_top_percent": {"S 3p": 97, "Ba 5d": 1, "the rest": 2}, "shares_within_0.3_eV_of_the_conduction_band_bottom_percent": {"S 3p": 40, "Ba 5d": 10, "P 3p": 1, "the rest": 50}, "shares_of_the_highest_filled_state_percent": {"S 3p": 98, "Ba 5d": 1, "the rest": 1}, "shares_of_the_lowest_empty_state_percent": {"S 3p": 39, "Ba 5d": 9, "the rest": 51}}, "ground_state": {"method": "r²SCAN+rVV10", "program": "our DFT code", "energy_above_hull_meV_per_atom": 0, "magnetic_order": "none"}, "notes_on_the_results": {"notes": ["Part of P 3p lies far down, among the s bands, which pull its lower mark down to −12.9 eV, and can pull its centre too, which comes out at −7.67 eV, so neither is given as a value.", "The highest energy at which Rb 4p holds most of the states is −10.26 eV, and the next band begins 2.05 eV above that. The highest energy at which Ba 5p holds most of the states is −11.36 eV, and the next band begins 0.90 eV above that.", "The rest of the states lies in shells that aren't named, such as most elements' outer s, or in no orbital, as between the atoms. At the conduction-band bottom it is so large that the named shells are a poor description. Most metals' empty p shells aren't projected on, so their neighbours' counts and shares take in part of that weight."]}, "run_times": {"this_property": ["Our DFT code, r²SCAN+rVV10 single point with density of states, 2 runs (28 atoms, 36 k-points, 270-point k-mesh for the density of states): 61 to 80 s each on 16 vCPUs (AMD EPYC).", "Of these, the runs added for the analysis of the shells (methods run: r²SCAN+rVV10) used 21 vCPU-minutes.", "Of these, the runs added for the analysis of the band edges (methods run: r²SCAN+rVV10) used 16 vCPU-minutes.", "A calculation may also rest on runs that weren't added for it."]}}